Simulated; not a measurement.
{"formula": "ScMn2Al10", "space_group": "Cmcm", "property": "relaxed structure and formation energy", "method": {"name": "r²SCAN", "program": "dft", "known_error": "On magnetic metals in our tests, it missed measured formation enthalpies by 0.08 eV per atom and volumes by 2% on average. Its competing phases and elements may have used any of our builds. Put on one zero, their energies agreed within 0.13 meV per atom in nine of ten, but about one magnetic run in fifty ended in another state."}, "notes": ["A learned potential took the relaxation's first steps, and DFT finished it. No distortion of lower symmetry was looked for, except any that an order of spins or orbitals brings, so the crystal may be unstable against one.", "The hull is built from a list of measured and predicted phases of these elements, in the same method. Most of those were relaxed by a learned potential and then loosely by DFT, which in a few left the potential's cell as it was.", "In our tests the cohesive energies of 22 transition metals missed by 0.4 eV per atom on average, and a compound carries its elements' errors in proportion.", "The states at the Fermi level are averaged over about 0.1 eV.", "A label such as Al1 counts that element's sites, in the structure's order.", "The formation energy is relative to hcp Sc (ferromagnetic in r²SCAN, unlike the real metal; the moments lower that metal by about 40 meV per Sc atom), antiferromagnetic δ-Mn (lower in r²SCAN than its usual form) and fcc Al.", "Our list of phases has no other structure of this formula, so none was compared.", "r²SCAN can give a metal moments that are too large, or that the real one lacks, and can choose the wrong order."], "values": {"formation_energy_eV_per_atom": -0.256, "energy_above_hull_meV_per_atom": 34, "cohesive_energy_eV_per_atom": 3.83, "band_gap_eV": 0.0, "states_at_fermi_level_per_eV_per_atom": 0.41, "unenhanced_sommerfeld_coefficient_mJ_per_K2_per_mol_of_atoms": 0.97, "density_g_per_cm3": 3.46, "volume_Å3_per_atom": 15.66, "magnetic_order": "antiferromagnetic", "kind_of_order_is_decided_in_this_method": true, "net_moment_μB_per_formula_unit": 0.0, "dimensions_of_bonding": 3, "is_polar": false, "nearest_neighbours_Å": {"Mn–Al": 2.53, "Al–Al": 2.59, "Sc–Al": 3.07}, "neighbours": {"Sc": "14 Al at 3.07 to 3.32 Å and 4 Mn at 3.38 Å", "Mn": "10 Al at 2.53 to 2.69 Å and 2 Sc at 3.38 Å [icosahedron]", "Al1": "2 Mn at 2.55 Å, 8 Al at 2.67 to 2.80 Å and 2 Sc at 3.32 Å [distorted icosahedron]", "Al2": "8 Al at 2.59 to 2.99 Å, 2 Mn at 2.61 Å and 2 Sc at 3.10 and 3.18 Å", "Al3 and Al5": "2 Mn at 2.53 to 2.59 Å, 8 Al at 2.59 to 2.95 Å and 1 Sc at 3.07 to 3.08 Å", "Al4": "9 Al at 2.60 to 2.99 Å, 2 Mn at 2.69 Å and 1 Sc at 3.09 Å"}, "lowest_mixture_of_other_formulas": [{"formula": "Mn3Al10", "space_group": "P6_3/mmc", "share_of_atoms": 0.667, "formation_energy_eV_per_atom": -0.214, "structure_is_from": "the Materials Project"}, {"formula": "ScAl3", "space_group": "Pm-3m", "share_of_atoms": 0.308, "formation_energy_eV_per_atom": -0.481, "structure_is_from": "the Materials Project"}, {"formula": "Al", "share_of_atoms": 0.026}], "energy_above_that_mixture_meV_per_atom": 34}, "structure": {"cell": {"a": 8.936, "b": 10.173, "c": 8.955}, "sites": [["Sc", "4c", 0, 0.1335, 0.25], ["Mn", "8d", 0.25, 0.25, 0], ["Al", "8e", 0.2291, 0, 0], ["Al", "8f", 0, 0.148, 0.5956], ["Al", "8f", 0, 0.373, 0.0407], ["Al", "8g", 0.1547, 0.6295, 0.25], ["Al", "8g", 0.2252, 0.3628, 0.25]], "relaxed_in": "r²SCAN", "before_relaxation": {"source": "a calculated one from the Alexandria database", "space_group": "Cmcm", "cell": {"a": 8.943, "b": 10.155, "c": 8.931}, "sites": [["Sc", "4c", 0, 0.133, 0.25], ["Mn", "8d", 0.25, 0.25, 0], ["Al", "8e", 0.2292, 0, 0], ["Al", "8f", 0, 0.1485, 0.5947], ["Al", "8f", 0, 0.3713, 0.0401], ["Al", "8g", 0.1562, 0.6304, 0.25], ["Al", "8g", 0.2222, 0.3598, 0.25]]}}, "run_times": {"relaxation_and_ground_state": ["The learned potential PET-OMat, first guess at the structure, which DFT may not use (26 atoms): 8 s on 4 vCPUs (AMD EPYC).", "r²SCAN single point, 2 runs (26 atoms, 32 k-points, spin-polarised): 24 s each on 4 vCPUs (AMD EPYC).", "r²SCAN single point, 22 runs: from 9 s (26 atoms, 128 k-points, light settings) to 56 s (52 atoms, 120 k-points, spin-polarised) on 16 vCPUs (AMD EPYC), summing to 10 min.", "r²SCAN relaxation, 4 runs (spin-polarised): from 27 s (26 atoms, 108 k-points, 5 steps) to 59 s (52 atoms, 54 k-points, 5 steps) on 16 vCPUs (AMD EPYC), summing to 2.6 min.", "r²SCAN single point (26 atoms, 108 k-points, spin-polarised, light settings): 20 s on 16 vCPUs (AMD EPYC).", "r²SCAN single point with band energies (52 atoms, 120 k-points, bands at 63 k-points, spin-polarised): 96 s on 16 vCPUs (AMD EPYC).", "Together these used 4.0 vCPU-hours."]}}